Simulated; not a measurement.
{"formula": "EuZn2P2", "space_group": "P-3m1", "property": "relaxed structure and ground state", "method": {"name": "r²SCAN0", "program": "our DFT code", "in_general": "The crystal is relaxed with density functional theory in our DFT code, a plane-wave PAW code, using r²SCAN0, a hybrid of r²SCAN with a quarter of exact exchange, with spin. DFT starts from a learned potential's guess (PET-MAD or PET-OMat) where that lies near the starting structure, and from the starting structure too where the guess goes far. A few collinear magnetic orders are tried wherever a moment survives, and the relaxation keeps the starting symmetry unless such an order lowers it. All this is at 0 K, for perfectly ordered crystals, without zero-point energy, spin–orbit coupling, a Hubbard U or long-range dispersion forces. Here r²SCAN relaxes each crystal first and searches its magnetic orders. r²SCAN0 then relaxes it again on a coarser k-mesh, and its energy is corrected to the usual mesh by the change that r²SCAN shows between the two. In HSE06, where we tested it, that leaves an error of about 2 meV per atom in an insulator, and up to 20 in a metal. Where both functionals give a crystal no moments and a gap of over 0.15 eV, and r²SCAN shows that the coarser mesh displaces its structure, that is corrected in the same way.", "caveats": ["With divalent europium a hybrid's gap can depend on the code. In HSE06, on the same structures of 18 such crystals, VASP's gap was 6 to about 75% narrower than that of our DFT code, with a median of 13%. The difference was mostly about 0.2 eV, so it matters most in narrow gaps. Our DFT code is probably nearer to HSE06's own result, since its all-electron and PAW gaps agreed within 3% in three such crystals, though no independent code has confirmed that."]}, "notes": ["Eu's 4f electrons are in the valence. Functionals often place such levels poorly, and we haven't tested r²SCAN0 on them."], "caution": "Some of these results are doubtful; see the notes after them.", "values": {"volume_Å3_per_atom": 20.18, "density_g_per_cm3": 5.67, "formation_energy_eV_per_atom": -0.903, "band_gap_eV": 1.49, "least_direct_gap_eV": 2.32, "magnetic_order": "ferromagnetic", "net_spin_moment_μB_per_formula_unit": 7.0, "largest_atomic_spin_moment_μB": 6.92}, "structure": {"cell": {"a": 4.075, "c": 7.018}, "sites": [["Eu", "1a", 0, 0, 0], ["Zn", "2d", "1/3", "2/3", 0.3697], ["P", "2d", "1/3", "2/3", 0.7279]], "relaxed_in": "r²SCAN0", "starting_structure": "a calculated one from the Materials Project", "before_relaxation": {"space_group": "P-3m1", "cell": {"a": 4.064, "c": 6.911}, "sites": [["Eu", "1a", 0, 0, 0], ["Zn", "2d", "1/3", "2/3", 0.3659], ["P", "2d", "1/3", "2/3", 0.7298]]}}, "notes_on_the_results": {"notes": ["Relaxed EuZn₂P₂: space group P-3m1, 5 atoms in the primitive cell, 20.18 Å³ per atom, 5.67 g/cm³", "Neighbours: Eu has 6 P at 3.03 Å and 6 Zn at 3.50 Å [EuP₆ octahedron, angles 85 to 95°]. Zn has 4 P (3 at 2.45 and 1 at 2.51 Å), 3 Zn at 2.98 Å and 3 Eu at 3.50 Å [ZnP₄ tetrahedron, angles 106 to 113°]. P has 4 Zn (3 at 2.45 and 1 at 2.51 Å) and 3 Eu at 3.03 Å.", "Formation energy: −0.903 eV per atom, from distorted bcc Eu (space group Cmme, antiferromagnetic in the lowest state that our search found in r²SCAN0), hcp Zn (space group P6_3/mmc) and black P (space group Cmce; measured enthalpies usually start from red P or else from white P, which lies higher).", "Magnetism: undecided, since r²SCAN0 can't rank its best parallel and opposed orders. The results here are for the one that is ferromagnetic, with a net moment of 7.00 μB per formula unit (μ₀M = 0.808 T). The moments within atomic spheres, whose radii are about 0.4 of each atom's shortest bond and so grow with it, are Eu 6.92 μB. r²SCAN searched the magnetic orders from seven collinear starts, and its best with opposed spins was then relaxed in r²SCAN0, as were parallel spins. In r²SCAN0 it lies 0.8 meV per Eu below them, which is too little to rank them. In r²SCAN itself, the best order with opposed spins lies 3.6 meV per Eu above parallel spins.", "r²SCAN0 began from r²SCAN's result, and ran on a coarser k-mesh. r²SCAN makes this crystal a metal, unlike r²SCAN0, so it can't correct the energy for that mesh, which may leave it off by a few meV per atom.", "r²SCAN had relaxed the crystal to 19.67 Å³ per atom.", "Band gap (r²SCAN0): 1.49 eV, indirect, from Γ to M. Both edges belong to the majority spin. The least direct gap within one spin is 2.32 eV, at L. On this structure r²SCAN has no gap."]}, "run_times": {"this_calculation": ["Our DFT code, r²SCAN single point, 11 runs (spin-polarised): from 6 s (5 atoms, 375 k-points, light settings) to 20 s (5 atoms, 1,176 k-points) on 4 vCPUs (AMD EPYC), summing to 1.9 min.", "Our DFT code, r²SCAN single point, 7 runs (spin-polarised): from 6 s (10 atoms, 250 k-points, light settings) to 17 s (20 atoms, 144 k-points, light settings) on 16 vCPUs (AMD EPYC), summing to 76 s.", "Our DFT code, r²SCAN relaxation (5 atoms, 450 k-points, spin-polarised, 5 steps): 9 s on 16 vCPUs (AMD EPYC).", "Our DFT code, r²SCAN0 single point, 3 runs (spin-polarised): from 20 s (10 atoms, 72 k-points) to 25 s (5 atoms, 144 k-points) on 16 vCPUs (AMD EPYC), summing to 65 s.", "Our DFT code, PBEsol+U single point, 4 runs (36 k-points, spin-polarised): from 5 s (5 atoms) to 7 s (10 atoms) on 4 vCPUs, summing to 23 s.", "Our DFT code, PBEsol+U search for the lowest filling of the orbitals, 2 runs (36 k-points, spin-polarised, light settings): 4 s (5 atoms) and 11 s (10 atoms) on 4 vCPUs (AMD EPYC).", "Our DFT code, r²SCAN0 single point, 2 runs (spin-polarised): 38 s (5 atoms, 144 k-points) and 82 s (10 atoms, 72 k-points) on 16 vCPUs (AMD EPYC).", "Our DFT code, r²SCAN0 relaxation, 2 runs (spin-polarised, 5 steps): 2.0 min (5 atoms, 144 k-points) and 3.7 min (10 atoms, 72 k-points) on 16 vCPUs (AMD EPYC).", "Our DFT code, r²SCAN single point with band energies, 2 runs (5 atoms, 1,029 k-points, spin-polarised): 8 s (bands at 274 k-points) and 15 s (bands at 915 k-points) on 16 vCPUs (AMD EPYC).", "Our DFT code, r²SCAN single point with band energies, 3 runs (5 atoms, 1,029 k-points, spin-polarised): from 13 s (bands at 1 k-point) to 16 s (bands at 15 k-points) on 4 vCPUs (AMD EPYC), summing to 45 s.", "Our DFT code, r²SCAN0 single point with band energies (5 atoms, 196 k-points, bands at 5 k-points, spin-polarised): 46 s on 16 vCPUs (AMD EPYC).", "Together these used 3.2 vCPU-hours."]}}